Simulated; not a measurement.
{"material": "amorphous Hf₂Si₂O₅N₂", "defect": "Zn in place of Si", "method": "These results are calculated by density functional theory, in the hybrid HSE06 unless a key names another functional. The film is modelled by 6 periodic cells, with no surface, which were chosen from 12 for a low energy, a wide gap and few dangling bonds. First the learned potential PET-MAD-S 1.6 quenched them from the melt at about 70 K/ps, with springs to keep hot anions from pairing. r²SCAN then aged each by keeping whichever of over 100 local disturbances lowered it, and r²SCAN+rVV10 relaxed it to zero stress. Plain r²SCAN then relaxed its atoms once more. Each site is a random Si atom of a cell. The film only relaxes about the defect, and isn't melted or annealed with it, so an impurity that was there during growth may be bonded otherwise. Our plane-wave PAW DFT code relaxed each charge at fixed volume and spin, first in r²SCAN (500 eV) from distorted starts and from the neighbouring charges' structures, and then in HSE06 (450 eV) from the best of those, at Γ. Spin–orbit coupling and zero-point motion are left out. Charged cells have Kumagai and Oba's correction, and vertical levels that of Gake et al., both in our own code, with the film's dielectric constants from perturbation theory in r²SCAN, at Γ in one to three of its cells.", "known_error": "In our tests, mostly on vacancies, H and main-group guests in oxides and nitrides, a site's thermodynamic level in HSE06 moved by 0.05 eV in VASP at the same structures (root mean square), by 0.2 in a cell four times as large, and by 0.2 with 60% more starts, which moved a mean of six sites by 0.1. Most hardly moved, and a few by 1 eV or more. Those starts moved HSE06's vertical levels by 0.4 eV, and formation energies in both HSE06 and r²SCAN by 0.2, apart from two sites in Si₃N₄. Where we compared them, HSE06's gaps of such cells lay from about 1.5 eV under measured ones (SiO₂ and AlN) to about 1 over (Nb₂O₅), so whether a level near an edge is in a real film's gap isn't settled.", "check_against_measurements": "We found no measured level of an identified defect in an amorphous nitride. In HSE06, eleven vertical levels in amorphous oxides were 0.9 eV from measured absorption, photoemission and detrapping energies (root mean square), which misses our bar of 0.6, though an absorption also has the attraction that these leave out. The error in a change was 1.2 eV, against 2.1 for predicting none. HSE06's thermodynamic levels in two silicate glasses failed against redox potentials in melts: under 80% of pairs were in order, and changes were worse than predicting none. A melt compensates each charge and these cells don't, and the errors follow the defect's charge, by about 1 eV for each unit.", "definitions": "A level is the Fermi level at which two relaxed charges are equal in energy, whatever barrier lies between them. A vertical level keeps the atoms of its first charge, and has no attraction between electron and hole. Each method's edges are its own highest filled and lowest empty levels of the same cell with nothing added. They can be tail states, and they and the film's own traps can lie on the miscoordinated atoms that a fast quench leaves. U is the level at which a charge gains an electron less that at which it loses one. It is given only at sites where every carrier is on or beside the defect, and the spin on the Zn changes in both steps with no bond between anions made or broken, so its mean needn't be the difference of the mean levels. A carrier counts as spread if under about half of it lies in a sphere of 15 atoms' volume. So small a cell can't hold a shallow, hydrogen-like state. A state with no unpaired electron is spin-restricted. Each method has its own state of each charge, which is the lowest that it found, except that one with a spread carrier has to be 0.7 eV lower to count, and one with a carrier trapped elsewhere 0.5 eV. Charges that weren't tried can be lower, as the film itself can trap further carriers. A bond is any contact within 0.45 Å of the covalent radii's sum that no third atom bridges at over 80°. Formation energies have the Fermi level at the method's own valence edge, and exchange atoms with hcp Zn and Si. They leave out what the glass itself gained, where undoing the defect shows a gain. If the Zn held all the change, its formal valence would be the charge plus 4. An atom's spin or share is that in its Voronoi cell.", "charges_tried": ["0", "−1", "−2"], "site": "1 of 6", "place_angstrom": [3.53, 1.07, 5.26], "bonds_of_the_Si_that_was_there_in_r2scan": "O at 1.67, O at 1.72, O at 1.77, O at 1.77, O at 1.78 Å", "the_host_cells_atoms_by_number_of_bonds_in_r2scan": {"Hf": {"5": 2, "6": 12, "7": 4, "8": 2}, "N": {"3": 13, "4": 7}, "O": {"2": 14, "3": 32, "4": 4}, "Si": {"4": 19, "5": 1}}, "structure_before_relaxing_made_from_the_r2scan_host": {"lattice_angstrom": [[10.863, -0.011, -0.057], [-0.015, 11.334, -0.1], [-0.055, -0.101, 10.907]], "positions_angstrom": {"Hf1": [5.56, 5.99, 1.09], "Hf2": [10.49, 3.2, 0.88], "Hf3": [9.52, 10.22, 4.13], "Hf4": [1.74, 9.05, 3.22], "Hf5": [0.62, 1.36, 3.34], "Hf6": [0.44, 8.53, 8.6], "Hf7": [5.23, 2.88, 7.37], "Hf8": [8.93, 10.75, 7.78], "Hf9": [5.59, 2.89, 0.11], "Hf10": [8.07, 7.49, 9.51], "Hf11": [2.62, 6.98, -0.05], "Hf12": [9.38, 11.02, 0.49], "Hf13": [0.85, 6.94, 5.87], "Hf14": [4.26, 0.03, 8.98], "Hf15": [10.67, 5.39, 9.51], "Hf16": [6.47, 11.1, 5.69], "Hf17": [3.27, 2.99, 2.27], "Hf18": [4.59, 8.29, 8.82], "Hf19": [2.56, 3.46, 9.36], "Hf20": [7.2, 9.18, 2.26], "N21": [7.0, 2.75, 9.11], "N22": [5.1, 4.14, 2.03], "N23": [2.23, 5.58, 9.17], "N24": [4.67, 9.85, 10.13], "N25": [9.68, 6.85, 2.06], "N26": [2.04, 5.26, 6.29], "N27": [10.22, 7.36, 10.27], "N28": [6.91, 11.38, 7.78], "N29": [9.02, 3.53, 5.25], "N30": [5.99, 0.71, 10.44], "N31": [1.25, 2.93, 7.61], "N32": [9.37, 4.76, 0.18], "N33": [6.93, 4.03, 6.92], "N34": [4.03, 9.88, 7.51], "N35": [10.29, 5.86, 4.64], "N36": [5.71, 10.43, 1.79], "N37": [9.92, 0.91, 4.51], "N38": [3.99, 7.01, 7.16], "N39": [10.77, 8.49, 4.27], "N40": [1.44, 8.73, 6.78], "O41": [5.97, 8.06, 5.44], "O42": [4.52, 6.98, 10.51], "O43": [7.49, 5.12, 2.25], "O44": [2.63, 1.54, 3.88], "O45": [8.59, 0.45, 9.8], "O46": [7.48, 9.78, 0.13], "O47": [3.98, 4.35, 7.9], "O48": [4.36, 6.35, 4.48], "O49": [6.58, 3.48, 4.19], "O50": [6.21, 7.43, 2.85], "O51": [7.31, 10.29, 3.91], "O52": [8.21, 5.63, 8.79], "O53": [10.8, 1.52, 9.41], "O54": [7.52, 6.92, 0.5], "O55": [7.28, 5.79, 4.95], "O56": [7.12, 2.6, 1.53], "O57": [4.32, 2.18, 9.01], "O58": [5.87, 4.69, 10.51], "O59": [2.36, 0.46, 9.53], "O60": [0.76, 3.68, 10.27], "O61": [2.21, 8.35, 9.6], "O62": [2.5, 11.21, 5.72], "O63": [3.27, 2.7, 5.91], "O64": [0.99, 5.91, 0.66], "O65": [4.84, 1.06, 6.47], "O66": [6.5, 8.06, 8.6], "O67": [8.31, 7.91, 4.08], "O68": [3.19, 10.23, 2.58], "O69": [10.83, 6.69, 7.71], "O70": [9.93, 1.3, 1.49], "O71": [3.46, 3.32, 0.24], "O72": [1.38, 2.49, 1.76], "O73": [0.21, 10.65, 8.16], "O74": [9.12, 9.87, 2.11], "O75": [4.37, 1.33, 1.89], "O76": [9.16, 8.94, 8.51], "O77": [7.44, 1.4, 5.53], "O78": [3.6, 6.52, 1.88], "O79": [3.47, 8.83, 5.09], "O80": [0.75, 3.29, 4.92], "O81": [4.76, 11.59, 4.2], "O82": [8.56, 10.22, 5.97], "O83": [10.22, 3.71, 2.81], "O84": [2.68, 4.52, 3.42], "O85": [9.56, 3.7, 8.35], "O86": [0.22, 10.55, 10.66], "O87": [1.2, 8.28, 1.44], "O88": [1.98, 7.05, 3.89], "O89": [0.59, 10.74, 3.11], "O90": [9.6, 1.49, 7.09], "Si91": [9.81, 7.2, 3.74], "Si92": [3.15, 6.04, 3.4], "Si93": [1.84, 3.57, 6.14], "Si94": [4.4, 7.53, 5.61], "Si95": [0.8, 0.15, 9.53], "Si96": [2.78, 9.71, 6.39], "Si97": [9.0, 1.84, 5.51], "Si98": [4.45, 11.24, 2.57], "Si99": [10.89, 7.21, 0.93], "Si100": [6.84, 7.2, 4.36], "Si101": [6.62, 3.7, 2.58], "Si102": [10.59, 2.44, 8.05], "Si103": [8.58, 5.79, 1.21], "Si104": [3.05, 5.69, 7.61], "Si105": [5.96, 10.59, 0.13], "Si106": [7.14, 1.05, 9.25], "Si107": [7.87, 4.06, 8.36], "Si108": [10.3, 4.21, 4.35], "Si109": [7.45, 4.24, 5.35], "Zn110": [3.53, 1.07, 5.26]}}, "gap_in_hse06_ev": 4.63, "gap_in_r2scan_ev": 3.72, "levels": [{"charges": "0/−1", "above_valence_edge_in_hse06_ev": 1.3, "below_conduction_edge_in_hse06_ev": 3.33, "above_valence_edge_in_r2scan_ev": 0.47, "notes_on_hse06": ["Here a carrier lies mainly on the film's atoms beyond the defect's first neighbours at charge 0 and −1, in a trap that the film has anyway or that the defect made."]}, {"charges": "−1/−2", "above_valence_edge_in_hse06_ev": 1.02, "below_conduction_edge_in_hse06_ev": 3.61, "above_valence_edge_in_r2scan_ev": 0.51, "notes_on_hse06": ["Here a carrier lies mainly on the film's atoms beyond the defect's first neighbours at charge −1, in a trap that the film has anyway or that the defect made."]}, {"charges": "0/−2", "above_valence_edge_in_hse06_ev": 1.16, "below_conduction_edge_in_hse06_ev": 3.47, "above_valence_edge_in_r2scan_ev": 0.49, "notes_on_hse06": ["Here a carrier lies mainly on the film's atoms beyond the defect's first neighbours at charge 0, in a trap that the film has anyway or that the defect made."]}], "states_in_hse06": [{"charge": "0", "unpaired_electrons": 0, "carriers": "some trapped elsewhere in the film", "lowest_of_the_charges_tried_at_fermi_levels": "below 1.16 eV", "formation_energy_in_r2scan_ev": 4.82, "bonds_of_the_added_Zn": "O at 1.92, O at 2.04, O at 2.08, O at 2.08, O at 2.20 Å", "new_bonds_between_anions": ["N38–N40 at 1.55 Å"], "trapped_pairs": [{"what": "two holes, in a new bond", "mainly_on": [{"atom": "N38", "from_the_added_atom_angstrom": 5.4, "bonds": "N at 1.55, Si at 1.78, Si at 1.82, Hf at 2.32 Å"}, {"atom": "N40", "from_the_added_atom_angstrom": 4.6, "bonds": "N at 1.55, Si at 1.76, Hf at 2.22, Hf at 2.66 Å"}]}], "other_minima": [{"uncorrected_energy_over_this_in_hse06_ev": 0.83, "unpaired_electrons": 2}, {"uncorrected_energy_over_this_in_hse06_ev": 0.86, "unpaired_electrons": 2}, {"uncorrected_energy_over_this_in_hse06_ev": 0.93, "unpaired_electrons": 0}, {"uncorrected_energy_over_this_in_hse06_ev": 1.63, "unpaired_electrons": 2}], "unpaired_electrons_tried_in_either_method": [0, 2], "starts": {"HSE06": 5, "r²SCAN": 19}, "largest_force_ev_per_angstrom": 0.038, "relaxed_positions_of_atoms_that_moved_over_0.15_angstrom": {"Hf4": [1.81, 9.22, 3.38], "Hf5": [0.55, 1.33, 3.19], "Hf6": [0.43, 8.5, 8.81], "Hf7": [5.0, 3.08, 7.12], "Hf12": [9.51, 10.84, 0.38], "Hf14": [4.53, 0.2, 8.69], "N21": [7.26, 2.83, 9.36], "N23": [2.04, 5.67, 9.23], "N24": [4.77, 9.96, 9.93], "N26": [1.86, 5.32, 6.33], "N34": [4.35, 9.94, 7.24], "N38": [3.48, 7.3, 7.08], "N40": [2.23, 8.2, 6.87], "O41": [5.98, 7.71, 5.61], "O44": [2.42, 1.63, 3.7], "O47": [3.92, 4.65, 7.94], "O48": [4.27, 6.12, 4.54], "O53": [10.92, 1.36, 9.2], "O55": [7.42, 5.71, 4.93], "O57": [4.34, 2.37, 8.86], "O59": [2.52, 0.37, 9.19], "O62": [2.18, 10.61, 5.36], "O63": [3.36, 3.07, 5.84], "O65": [4.9, 1.12, 6.64], "O66": [6.4, 7.84, 8.59], "O69": [10.74, 6.91, 7.66], "O70": [9.94, 1.19, 1.35], "O72": [1.32, 2.47, 1.58], "O73": [0.38, 10.42, 7.93], "O76": [9.13, 9.04, 8.66], "O79": [3.74, 8.75, 4.87], "O81": [4.96, 11.4, 4.18], "O83": [10.22, 3.55, 2.81], "O84": [2.51, 4.54, 3.27], "O86": [0.35, 10.44, 10.4], "O89": [0.5, 10.68, 2.96], "Si94": [4.39, 7.4, 5.51], "Si95": [0.98, 0.02, 9.26], "Si96": [3.08, 9.59, 6.2], "Si104": [2.78, 5.78, 7.68], "Si106": [7.27, 1.14, 9.31], "Zn110": [3.4, 0.96, 5.22]}}, {"charge": "−1", "unpaired_electrons": 1, "carriers": "some trapped elsewhere in the film", "formation_energy_in_r2scan_ev": 5.28, "correction_included_in_hse06_ev": 0.18, "bonds_of_the_added_Zn": "O at 1.93, O at 2.02, O at 2.05, O at 2.06, O at 2.18 Å", "atoms_with_most_spin": [{"atom": "N40", "spin": 0.77, "from_the_added_atom_angstrom": 4.4, "bonds": "Si at 1.74, Hf at 2.15, Hf at 2.22 Å"}, {"atom": "N38", "spin": 0.12, "from_the_added_atom_angstrom": 5.6, "bonds": "Si at 1.69, Si at 1.69, Hf at 2.20 Å"}], "other_minima": [{"uncorrected_energy_over_this_in_hse06_ev": 1.15, "unpaired_electrons": 1, "carriers": "on or beside the defect"}], "unpaired_electrons_tried_in_either_method": [1], "starts": {"HSE06": 4, "r²SCAN": 10}, "largest_force_ev_per_angstrom": 0.028, "relaxed_positions_of_atoms_that_moved_over_0.15_angstrom": {"Hf4": [1.8, 9.18, 3.41], "Hf5": [0.56, 1.33, 3.19], "Hf6": [0.39, 8.54, 8.74], "Hf7": [5.03, 2.97, 7.15], "Hf12": [9.48, 10.88, 0.4], "Hf14": [4.44, 0.13, 8.75], "N21": [7.23, 2.79, 9.33], "N24": [4.75, 9.93, 9.97], "N34": [4.08, 9.89, 7.36], "N40": [1.57, 8.59, 6.87], "O41": [5.96, 7.88, 5.5], "O44": [2.44, 1.63, 3.7], "O47": [3.91, 4.45, 8.0], "O48": [4.3, 6.18, 4.51], "O53": [10.87, 1.45, 9.3], "O57": [4.37, 2.27, 8.89], "O59": [2.45, 0.44, 9.3], "O62": [2.15, 10.67, 5.32], "O63": [3.37, 2.99, 5.87], "O65": [4.9, 1.03, 6.63], "O70": [9.92, 1.23, 1.36], "O72": [1.34, 2.47, 1.58], "O73": [0.27, 10.56, 8.0], "O79": [3.54, 8.66, 5.02], "O81": [4.97, 11.35, 4.18], "O84": [2.57, 4.52, 3.29], "O86": [0.32, 10.47, 10.46], "O89": [0.52, 10.69, 2.95], "Si94": [4.39, 7.38, 5.6], "Si95": [0.91, 0.1, 9.35], "Si96": [2.86, 9.58, 6.27], "Si104": [2.94, 5.74, 7.69], "Zn110": [3.4, 0.92, 5.22]}}, {"charge": "−2", "unpaired_electrons": 0, "lowest_of_the_charges_tried_at_fermi_levels": "above 1.16 eV", "formation_energy_in_r2scan_ev": 5.79, "correction_included_in_hse06_ev": 0.45, "bonds_of_the_added_Zn": "O at 1.94, O at 2.01, O at 2.06, O at 2.06, O at 2.25 Å", "unpaired_electrons_tried_in_either_method": [0], "starts": {"HSE06": 2, "r²SCAN": 7}, "largest_force_ev_per_angstrom": 0.034, "relaxed_positions_of_atoms_that_moved_over_0.15_angstrom": {"Hf4": [1.79, 9.17, 3.46], "Hf5": [0.57, 1.33, 3.19], "Hf7": [5.01, 2.95, 7.16], "Hf13": [0.7, 6.88, 5.95], "Hf14": [4.37, 0.11, 8.77], "N21": [7.2, 2.77, 9.29], "N24": [4.73, 9.94, 9.99], "N40": [1.48, 8.49, 6.9], "O44": [2.43, 1.63, 3.73], "O47": [3.89, 4.42, 8.01], "O48": [4.31, 6.2, 4.5], "O59": [2.43, 0.51, 9.38], "O62": [2.11, 10.61, 5.3], "O63": [3.36, 3.0, 5.88], "O65": [4.88, 0.99, 6.65], "O69": [10.68, 6.68, 7.78], "O72": [1.35, 2.45, 1.58], "O75": [4.44, 1.3, 2.03], "O79": [3.49, 8.62, 5.11], "O81": [4.98, 11.33, 4.19], "O89": [0.52, 10.7, 2.95], "Si94": [4.42, 7.37, 5.64], "Si96": [2.71, 9.5, 6.34], "Zn110": [3.37, 0.84, 5.24]}}]}